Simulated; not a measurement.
{"formula": "Ni2PdTe2", "space_group": "C2/c", "property": "band gap", "method": {"name": "HSE06, without phonons or spin–orbit coupling", "program": "dft", "known_error": "In our tests HSE06 closed several narrow gaps, of up to 0.3 eV, and an optical one of 0.75 eV. A zero can also be false where the real crystal has a lower symmetry."}, "notes": ["The calculation keeps the crystal's symmetry, so it could miss a gap that needs orbitals or charges to order, or atoms to pair.", "The remaining notes are on the crystal's structure and ground state.", "The crystal's structure is within 0.1 Å of space group Ibam."], "caution": "The crystal's structure or ground state is in some doubt; see the notes after the results.", "values": {"band_gap_eV": 0.0, "band_gap_with_spin_orbit_eV": null}, "structure": {"cell": {"a": 8.377, "b": 10.272, "c": 5.517, "beta": 131.05}, "sites": [["Ni", "8f", 0.1801, 0.1135, 0.1821], ["Pd", "4e", 0, 0.5004, 0.25], ["Te", "8f", 0.2126, 0.1432, 0.7125]], "relaxed_in": "r²SCAN", "starting_structure": "a calculated one from the Alexandria database"}, "ground_state": {"method": "r²SCAN", "program": "dft", "energy_above_hull_meV_per_atom": 117, "band_gap_eV": 0.0, "band_gap_with_spin_orbit_eV": 0.0, "magnetic_order": "none"}, "notes_on_the_results": {"notes": ["HSE06 with spin–orbit coupling wasn't run, since so plain a metal would have no gap with it either.", "The remaining notes are on the crystal's structure and ground state.", "Another structure of this formula, one built by analogy in space group I4/mmm, lies 54 meV per atom below the crystal."]}, "run_times": {"this_property": ["HSE06 single point with band energies (10 atoms, 90 k-points, bands at 13 k-points): 55 s on 16 vCPUs (Intel Xeon).", "HSE06 single point (10 atoms, 90 k-points): 28 s on 16 vCPUs (Intel Xeon).", "Together these used 22 vCPU-minutes."]}}